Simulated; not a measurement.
{"formula": "NpSnBr6", "space_group": "C2/m", "property": "relaxed structure and formation energy", "method": {"name": "r²SCAN+rVV10", "program": "dft", "known_error": "On compounds of Pa to Cm in our tests, with or without rVV10, it missed over 50 measured formation enthalpies by 0.07 to 0.08 eV per atom and 147 volumes by 2.2% on average."}, "notes": ["A learned potential took the relaxation's first steps, and DFT finished it. No distortion of lower symmetry was looked for, except any that an order of spins or orbitals brings, so the crystal may be unstable against one.", "The values with spin–orbit coupling rest on a further run, with no atom moved and the spins started along c. All the others leave it out. With Pa to Cm we haven't tested the coupling's effect on the formation energy against measurement, and it can differ much between functionals and between programs.", "The hull is built from a list of measured and predicted phases of these elements, in the same method. Most of those were relaxed by a learned potential and then loosely by DFT, which in a few left the potential's cell as it was.", "In our tests the cohesive energies of Th to Cm missed by up to 1 eV per atom.", "A label such as Br1 counts that element's sites, in the structure's order.", "Our list of phases has no other structure of this formula, so none was compared.", "A partly filled 5f shell has several states in r²SCAN, and a calculation can end in one that is up to 0.1 eV per atom above the lowest, with another gap and another ranking of the magnetic orders.", "The moments on neptunium are the spins alone, without the orbital moment, which opposes the spin and is usually as large or larger. The real moments on neptunium, and their order, may be quite different, or they may vanish.", "Neptunium has no stable isotope, so this crystal is radioactive.", "Its gap is called direct or indirect in the zone of the magnetic cell, which is twice as large as the crystal's primitive cell and folds its bands. r²SCAN puts the filled 5f levels of neptunium too high and the empty ones too low, so the real gap may be much wider than r²SCAN's, as it was by 1.5 to 2 eV in our tests of three dioxides.", "r²SCAN+rVV10 can choose the wrong magnetic order, or give one to a crystal that really has none."], "values": {"formation_energy_eV_per_atom": -1.308, "energy_above_hull_meV_per_atom": 57, "cohesive_energy_eV_per_atom": 3.47, "band_gap_eV": 1.09, "gap_is_direct": false, "least_direct_gap_eV": 1.11, "density_g_per_cm3": 4.98, "volume_Å3_per_atom": 34.78, "magnetic_order": "antiferromagnetic", "kind_of_order_is_decided_in_this_method": true, "net_moment_μB_per_formula_unit": 0.0, "formation_energy_with_spin_orbit_eV_per_atom": -1.299, "band_gap_with_spin_orbit_eV": 1.1, "dimensions_of_bonding": 2, "is_polar": false, "nearest_neighbours_Å": {"Np–Br": 2.75, "Sn–Br": 2.93}, "neighbours": {"Np": "6 Br (2 at 2.75 and 4 at 2.77 Å) [NpBr₆ octahedron]", "Sn": "6 Br (2 at 2.93 and 4 at 2.95 Å) [SnBr₆ octahedron, angles 81 to 99°]", "Br1": "1 Np at 2.75 Å and 1 Sn at 2.93 Å", "Br2": "1 Np at 2.77 Å and 1 Sn at 2.95 Å"}, "lowest_mixture_of_other_formulas": [{"formula": "NpBr3", "space_group": "P6_3/m", "share_of_atoms": 0.5, "formation_energy_eV_per_atom": -1.952, "structure_is_from": "the Materials Project"}, {"formula": "SnBr4", "space_group": "P2_1/c", "share_of_atoms": 0.312, "formation_energy_eV_per_atom": -0.744, "structure_is_from": "the Materials Project"}, {"formula": "SnBr2", "space_group": "Pnma", "share_of_atoms": 0.188, "formation_energy_eV_per_atom": -0.832, "structure_is_from": "the Materials Project"}], "energy_above_that_mixture_meV_per_atom": 57}, "structure": {"cell": {"a": 7.113, "b": 11.553, "c": 7.063, "beta": 106.47}, "sites": [["Np", "2a", 0, 0, 0], ["Sn", "2d", 0, 0.5, 0.5], ["Br", "4i", 0.2549, 0, 0.7709], ["Br", "8j", 0.2283, 0.1659, 0.2441]], "relaxed_in": "r²SCAN+rVV10", "before_relaxation": {"source": "a calculated one from the Alexandria database", "space_group": "C2/m", "cell": {"a": 7.208, "b": 12.872, "c": 7.171, "beta": 106.32}, "sites": [["Np", "2a", 0, 0, 0], ["Sn", "2d", 0, 0.5, 0.5], ["Br", "4i", 0.2451, 0, 0.7643], ["Br", "8j", 0.2319, 0.1488, 0.2386]]}}, "notes_on_the_results": {"notes": ["Through its 6 Br, Np shares edges with 2 Sn, and corners with 2 Sn. Through its 6 Br, Sn shares edges with 2 Np, and corners with 2 Np.", "The strongest bonds, judged by their lengths, form layers, and the shortest contact between those is Br–Br at 3.86 Å.", "The formation energy is relative to α-Np, grey Sn and solid Br₂."]}, "run_times": {"relaxation_and_ground_state": ["The learned potential PET-OMat, first guess at the structure, which DFT may not use (8 atoms): 10 s on 4 vCPUs (AMD EPYC).", "r²SCAN+rVV10 single point, 3 runs (8 atoms): from 43 s (64 k-points, light settings) to 98 s (30 k-points, spin-polarised) on 4 vCPUs (Intel Xeon), summing to 3.1 min.", "r²SCAN+rVV10 single point, 12 runs (spin-polarised): from 8 s (8 atoms, 96 k-points, light settings) to 53 s (8 atoms, 192 k-points) on 16 vCPUs, summing to 3.9 min.", "r²SCAN+rVV10 relaxation, 5 runs (spin-polarised): from 35 s (8 atoms, 160 k-points, 2 steps) to 2.8 min (8 atoms, 30 k-points, 11 steps) on 16 vCPUs, summing to 7.6 min.", "r²SCAN+rVV10 single point with band energies, 3 runs (16 atoms, spin-polarised): from 46 s (12 k-points, bands at 11 k-points) to 2.0 min (90 k-points, bands at 66 k-points) on 16 vCPUs, summing to 3.8 min.", "r²SCAN+rVV10+SOC single point with band energies (16 atoms, 12 k-points, bands at 11 k-points): 2.3 min on 16 vCPUs (Intel Xeon).", "Together these used 4.9 vCPU-hours."]}}